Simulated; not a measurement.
{"formula": "Fe4O5", "space_group": "Cmcm", "property": "the elastic constants, and the bulk, shear and Young's moduli", "method": {"name": "small strains, starting from the crystal as relaxed in vdW-DF3-opt2", "program": "VASP 6.6.1", "run_in": "vdW-DF3-opt2", "as_run": ["VASP strained the relaxed crystal, in vdW-DF3-opt2."], "in_general": "The cell is strained slightly along each independent direction, its atoms are relaxed, and the elastic constants are read from the stresses, in the ground state's own method and magnetic order. The moduli are Hill's means for a dense polycrystal at 0 K. They say how a perfect crystal gives at first, and nothing of when it yields or breaks. Our DFT code, VASP or ABINIT gives the forces and stresses, and our own scripts fit the constants to them. Outside our DFT code they also relax the atoms, and they correct VASP's stress for its cutoff.", "caveats": ["The ground state's runs didn't search the filling of the open d or f shell, so a state of lower energy, perhaps with a gap, may have been missed."]}, "notes": ["VASP strained the relaxed crystal, in vdW-DF3-opt2."], "values": {"bulk_modulus_in_GPa": null, "shear_modulus_in_GPa": null, "Young's_modulus_in_GPa": null}, "structure": {"cell": {"a": 2.75, "b": 9.985, "c": 12.618}, "sites": [["Fe", "4a", 0, 0, 0], ["Fe", "4c", 0, 0.4952, 0.25], ["Fe", "8f", 0, 0.2594, 0.618], ["O", "4c", 0, 0.8443, 0.25], ["O", "8f", 0, 0.0898, 0.1454], ["O", "8f", 0, 0.3576, 0.0395]], "relaxed_in": "vdW-DF3-opt2", "starting_structure": "a measured one from the Crystallography Open Database"}, "notes_on_the_results": {"notes": ["Stiffness: no result. A strained cell's calculation didn't finish."]}, "run_times": {"this_calculation": ["The learned potential PET-OMat, finite-difference Hessian to precondition DFT's relaxation, 3 runs (18 atoms): 11 to 17 s each on 4 vCPUs (AMD EPYC), summing to 40 s.", "VASP, vdW-DF3-opt2 relaxation in a fixed cell for the elastic constants, unfinished (18 atoms, 2,205 k-points, spin-polarised): 91 min on 32 vCPUs (AMD EPYC).", "Together these used 48 vCPU-hours."]}}